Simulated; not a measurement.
{"subject": "A step of wet etching: the Si–O bond of SiF–O at a bridgehead of the cage Si(OSiH₂O)₃SiH, attacked in water by HF₂⁻, with 3 further water molecules", "context": "The cluster is a free molecule that stands for one site of SiO₂, with no lattice to hold it. The etchant is met in buffered and dilute HF. Clusters and etchants are crossed systematically, so this needn't be a workable etch, and one step's rate isn't a film's etch rate.", "cluster_smiles": "F[Si:1]12O[SiH2]O[SiH](O[SiH2]O1)O[SiH2][O:2]2", "etchant_smiles": "[F-:3].F", "numbered_atoms": "1 is the centre, 2 leaves it, and 3 or an atom like it attacks. Protons on N, O, S and halogens are free to move, so the names are of the starting forms.", "total_charge": -1, "method": {"search": "A learned potential (OrbMol-v2), with a correction for the solvent that we fitted to DFT, searched at random for the complexes, intermediates and saddles, with protons passing directly or by way of the other molecules. It kept only paths on which the named etchant breaks the named bond, though a water may bind the centre too, and which leave the cluster's other bonds whole. So an attack by another of the molecules, on another bond or on a capping group may be faster. Most of that search ran on a quicker network that we taught to copy the potential, which then refined the lowest. All structures are closed shells, so no path by way of radicals, or of the solid's own electrons and holes, was searched.", "structures_and_vibrations": "B3LYP-D4 in PySCF, in a C-PCM continuum of water with SMD's radii (but at least 2 Å for metals), then converged the lowest candidates, followed each saddle downhill to both its ends by relaxations in short steps, and gave the vibrations, by differences of its forces. Its basis is def2-SVP on H to F, and def2-TZVP on heavier atoms without the main groups' f functions, with diffuse functions on N, chalcogens and halogens. Every structure, vibration and energy here is from DFT or beyond. ", "energies": "Final energies are single points by PySCF, in the def2-TZVPD basis with density fitting, in SMD's continuum of water at 25 °C, with SMD18's radii for Br and I and at least 2 Å for each metal. Elements past Kr have def2's scalar-relativistic core potentials, and there is no other relativity, no spin–orbit coupling and no counterpoise correction. The second continuum is C-PCM, with 1.2 times the van der Waals radii (1.32 Å for H, and at least 2.4 Å for metals) and no surface tensions. The values in a vacuum are on the same structures. There most ions with two or more negative charges don't bind their last electrons, which only the basis holds in. CCSD(T) is a composite estimate of its basis limit in a vacuum, with ωB97M-V's solvation energy added: Hartree–Fock in quadruple zeta, MP2's correlation extrapolated from triple and quadruple zeta (both by PySCF), and Psi4's DLPNO-CCSD(T) less its local MP2 in triple zeta, with its normal cut-offs, but for a tight one on pairs and looser ones on triples. The bases are jun-cc-pV(n+d)Z for H, B to F and Al to Cl, cc-pwCVnZ for the d block, and aug-cc-pwCVnZ less its highest diffuse shell for the heavier p block, with core potentials from Cu on. The d block's outer cores and the heavier p block's d shells are correlated, and other cores are frozen. On 14 small reactions of ours, the local approximation was 0.014 eV (0.6% of their mean size) from canonical CCSD(T) on average, and at most 0.04 eV (3%), and bound every complex a little too weakly.", "charges_and_bond_orders": "Charges, Wiberg's bond orders (both in intrinsic atomic orbitals) and frontier levels are ωB97M-V's in SMD. Atoms are numbered by their lines in that point's own structure, and angles are in degrees.", "free_energies": "A free energy adds to each method's energy the zero-point and thermal terms of a rigid rotor and harmonic oscillator, with Grimme's free-rotor entropy for soft modes, at 1 mol/L. Each state is the lowest arrangement that was found for it, with no symmetry number or entropy of conformers, so values are for one bond. Changes of conformer and of hydrogen bonds, the moves of protons away from an intermediate's centre or within the reactants' and products' complexes, and a metal's uptake of water are all taken to be fast.", "barriers_and_rates": "The barrier is the largest rise in free energy along the path, from the separate reactants, their complex, or any intermediate that is reached before that rise's top. B3LYP-D4, with estimated thermal terms, judges which minima off the path are so reached. But where such a minimum seemed deep enough to raise the barrier, and its way in lay within about 30 kJ/mol of that top, ωB97M-V at 25 °C settles it for all methods. Every method's barrier is along the path that is lowest by ωB97M-V, which needn't be its own lowest. Rates are Eyring's, with no tunnelling or recrossing. The continuum is that of pure water at 25 °C at every temperature, which is a rough stand-in for a hot or concentrated bath, and its own entropy is counted in the energy. Bringing molecules together costs a gas's entropy here, so a barrier from the separate reactants probably grows too fast with temperature, by roughly 15 kJ/mol in 100 K, and these rates give no reliable activation energy."}, "known_errors": "These calculations missed their check against measurements, in every method. On 31 measured rates of molecules in water, ωB97M-V's barriers are 13 kJ/mol (17%) off on average, which is over a hundredfold in rate. It orders 49 of 53 clearly different pairs of molecules' rates rightly, but its differences are about as far off as the measured ones are large. Against 19 etch rates of Si, Ge and their compounds, each taken as one site's barrier, it's 27 kJ/mol (30%) off, and orders only 16 of 21 clear pairs rightly, so it doesn't predict selectivities. Its 22 activation energies are 30 kJ/mol (51%) too low on average. No molecule tested an oxidation, fluoride's attack on Si, or any bond of Si or Ge but Si–O, and nothing tested HfO₂, ZrO₂, a low-k film or any III–V compound but AlN. For Si–O bonds, ωB97M-V's barriers are 13 kJ/mol (19%) too high on average for four methylsiloxanes with H₃O⁺ and OH⁻, but 30 (30%) too low against six etch rates of silica. In our own tests, three new searches in place of the one, with an earlier and less thorough way of following them up, moved 102 barriers by 4 kJ/mol (6%) on average, 13 of them by over 10, and by at most 26. Converging and vibrating the structures again in a triple-zeta basis on every atom moved 21 smaller cases' barriers by 1.2 kJ/mol (1.4%) on average, and by at most 4. The forces leave out the grid's response. Adding it, on a finer grid, moved 34 structures' free energies by 0.3 kJ/mol on average (0.4% of a typical barrier), and by at most 3.", "separate_reactants": {"about": "The zero of every level is the cluster alone at 1 mol/L, and the etchant together with its waters at 1 mol/L, each in the continuum. The etchant's waters are arranged as in a further search, for forms with fewer hydrogen bonds, whose softer vibrations lower the free energy. ", "cluster": {"centre": "Si2", "centre's_charge": 2.01, "centre's_neighbours": [{"atoms": "Si2–O12", "group": "O(Si), which leaves", "length_ang": 1.615, "bond_order": 0.74, "charge": -1.01, "hydrogen_bonds_accepted": 0}, {"atoms": "Si2–F1", "group": "F", "length_ang": 1.591, "bond_order": 0.66, "charge": -0.57, "hydrogen_bonds_accepted": 0, "angle_from_the_leaving_atom": 108}, {"atoms": "Si2–O3", "group": "O(Si)", "length_ang": 1.615, "bond_order": 0.74, "charge": -1.01, "hydrogen_bonds_accepted": 0, "angle_from_the_leaving_atom": 111}, {"atoms": "Si2–O9", "group": "O(Si)", "length_ang": 1.615, "bond_order": 0.74, "charge": -1.01, "hydrogen_bonds_accepted": 0, "angle_from_the_leaving_atom": 111}], "highest_filled_eV": -10.83, "lowest_empty_eV": 0.785}, "etchant_with_its_waters": {"molecules": "HF₂⁻ + 3 H₂O", "highest_filled_eV": -11.33, "imaginary_modes_counted_as_real_per_cm": ["52i"]}}, "mechanism": "associative: the centre takes a new group, and the bond breaks afterwards", "lowest_path_found": [{"point": "the reactants' complex", "molecules": "Si₅H₇O₆F + HF₂⁻ + 3 H₂O", "free_energy_at_25_C_kJ_per_mol": {"ωB97M-V": 35.5, "PBE0-D3(BJ)": 36.3, "r²SCAN-D4": 30.0, "LC-ωPBE-D3(BJ)": 39.3, "ωB97M-V in C-PCM": 38.3}, "energy_without_thermal_terms_by_ωB97M-V_kJ_per_mol": -33.4, "centre": "Si2", "centre's_charge": 1.99, "centre's_neighbours": [{"atoms": "Si2–O12", "group": "O(Si), which leaves", "length_ang": 1.617, "bond_order": 0.74, "charge": -1.01, "hydrogen_bonds_accepted": 0}, {"atoms": "Si2–F1", "group": "F", "length_ang": 1.592, "bond_order": 0.65, "charge": -0.56, "hydrogen_bonds_accepted": 0, "angle_from_the_leaving_atom": 107}, {"atoms": "Si2–O3", "group": "O(Si)", "length_ang": 1.61, "bond_order": 0.75, "charge": -1.01, "hydrogen_bonds_accepted": 0, "angle_from_the_leaving_atom": 111}, {"atoms": "Si2–O9", "group": "O(Si)", "length_ang": 1.617, "bond_order": 0.74, "charge": -1.01, "hydrogen_bonds_accepted": 0, "angle_from_the_leaving_atom": 110}]}, {"point": "saddle 1", "what": "Between the two ends of its descents, Si2–F13 forms.", "unstable_mode_per_cm": "142i", "that_mode_mostly_changes": ["Si2–F13"], "free_energy_at_25_C_kJ_per_mol": {"ωB97M-V": 52.0, "PBE0-D3(BJ)": 60.7, "r²SCAN-D4": 49.9, "LC-ωPBE-D3(BJ)": 61.5, "ωB97M-V in C-PCM": 53.5}, "energy_without_thermal_terms_by_ωB97M-V_kJ_per_mol": -26.0, "centre": "Si2", "centre's_charge": 1.96, "centre's_neighbours": [{"atoms": "Si2–O12", "group": "O(Si), which leaves", "length_ang": 1.671, "bond_order": 0.65, "charge": -1.02, "hydrogen_bonds_accepted": 0}, {"atoms": "Si2–F1", "group": "F", "length_ang": 1.602, "bond_order": 0.64, "charge": -0.57, "hydrogen_bonds_accepted": 0, "angle_from_the_leaving_atom": 98}, {"atoms": "Si2–O3", "group": "O(Si)", "length_ang": 1.628, "bond_order": 0.71, "charge": -1.01, "hydrogen_bonds_accepted": 0, "angle_from_the_leaving_atom": 101}, {"atoms": "Si2–O9", "group": "O(Si)", "length_ang": 1.629, "bond_order": 0.71, "charge": -1.01, "hydrogen_bonds_accepted": 0, "angle_from_the_leaving_atom": 101}, {"atoms": "Si2–F13", "group": "F", "length_ang": 2.203, "bond_order": 0.21, "charge": -0.58, "hydrogen_bonds_accepted": 3, "angle_from_the_leaving_atom": 177}]}, {"point": "intermediate 1", "what": "an adduct", "molecules": "Si₅H₇O₆F₂⁻ + HF + 3 H₂O", "free_energy_at_25_C_kJ_per_mol": {"ωB97M-V": 23.6, "PBE0-D3(BJ)": 29.3, "r²SCAN-D4": 18.5, "LC-ωPBE-D3(BJ)": 30.4, "ωB97M-V in C-PCM": 20.1}, "energy_without_thermal_terms_by_ωB97M-V_kJ_per_mol": -58.5, "centre": "Si2", "centre's_charge": 1.94, "centre's_neighbours": [{"atoms": "Si2–O12", "group": "O(Si), which leaves", "length_ang": 1.762, "bond_order": 0.53, "charge": -1.01, "hydrogen_bonds_accepted": 1}, {"atoms": "Si2–F1", "group": "F", "length_ang": 1.641, "bond_order": 0.6, "charge": -0.59, "hydrogen_bonds_accepted": 0, "angle_from_the_leaving_atom": 88}, {"atoms": "Si2–O3", "group": "O(Si)", "length_ang": 1.663, "bond_order": 0.67, "charge": -1.01, "hydrogen_bonds_accepted": 0, "angle_from_the_leaving_atom": 92}, {"atoms": "Si2–O9", "group": "O(Si)", "length_ang": 1.663, "bond_order": 0.66, "charge": -1.01, "hydrogen_bonds_accepted": 0, "angle_from_the_leaving_atom": 93}, {"atoms": "Si2–F13", "group": "F", "length_ang": 1.732, "bond_order": 0.48, "charge": -0.61, "hydrogen_bonds_accepted": 1, "angle_from_the_leaving_atom": 174}]}, {"point": "saddle 2", "what": "Between the two ends of its descents, Si2–O12 breaks and H25 moves from F14 to O12.", "unstable_mode_per_cm": "141i", "that_mode_mostly_changes": ["Si2–O12"], "free_energy_at_25_C_kJ_per_mol": {"ωB97M-V": 45.0, "PBE0-D3(BJ)": 51.2, "r²SCAN-D4": 39.7, "LC-ωPBE-D3(BJ)": 53.5, "ωB97M-V in C-PCM": 46.9}, "energy_without_thermal_terms_by_ωB97M-V_kJ_per_mol": -31.7, "centre": "Si2", "centre's_charge": 2.01, "centre's_neighbours": [{"atoms": "Si2–O12", "group": "OH(Si), which leaves", "length_ang": 2.224, "bond_order": 0.23, "charge": -0.89, "hydrogen_bonds_accepted": 0}, {"atoms": "Si2–F1", "group": "F", "length_ang": 1.603, "bond_order": 0.64, "charge": -0.57, "hydrogen_bonds_accepted": 0, "angle_from_the_leaving_atom": 80}, {"atoms": "Si2–O3", "group": "O(Si)", "length_ang": 1.624, "bond_order": 0.71, "charge": -1.01, "hydrogen_bonds_accepted": 0, "angle_from_the_leaving_atom": 83}, {"atoms": "Si2–O9", "group": "O(Si)", "length_ang": 1.618, "bond_order": 0.73, "charge": -1.01, "hydrogen_bonds_accepted": 0, "angle_from_the_leaving_atom": 84}, {"atoms": "Si2–F13", "group": "F", "length_ang": 1.64, "bond_order": 0.58, "charge": -0.61, "hydrogen_bonds_accepted": 0, "angle_from_the_leaving_atom": 175}], "other_changing_bonds": [{"atoms": "O12–H25", "length_ang": 1.058, "bond_order": 0.59}, {"atoms": "F14–H25", "length_ang": 1.354, "bond_order": 0.24}]}, {"point": "the products' complex", "molecules": "Si₅H₈O₆F₃⁻ + 3 H₂O", "free_energy_at_25_C_kJ_per_mol": {"ωB97M-V": -11.3, "PBE0-D3(BJ)": -1.8, "r²SCAN-D4": -18.7, "LC-ωPBE-D3(BJ)": 3.7, "ωB97M-V in C-PCM": -11.8}, "energy_without_thermal_terms_by_ωB97M-V_kJ_per_mol": -98.5, "centre": "Si2", "centre's_charge": 1.99, "centre's_neighbours": [{"atoms": "Si2–O12", "group": "OH(Si), which leaves", "length_ang": 4.252, "bond_order": 0, "charge": -0.91, "hydrogen_bonds_accepted": 1}, {"atoms": "Si2–F1", "group": "F", "length_ang": 1.638, "bond_order": 0.6, "charge": -0.6, "hydrogen_bonds_accepted": 0}, {"atoms": "Si2–O3", "group": "O(Si)", "length_ang": 1.672, "bond_order": 0.65, "charge": -1.01, "hydrogen_bonds_accepted": 1}, {"atoms": "Si2–O9", "group": "O(Si)", "length_ang": 1.658, "bond_order": 0.68, "charge": -1.02, "hydrogen_bonds_accepted": 0}, {"atoms": "Si2–F13", "group": "F", "length_ang": 1.716, "bond_order": 0.49, "charge": -0.63, "hydrogen_bonds_accepted": 0}, {"atoms": "Si2–F14", "group": "F", "length_ang": 1.705, "bond_order": 0.49, "charge": -0.62, "hydrogen_bonds_accepted": 1}]}], "barrier": {"at_25_C_kJ_per_mol": {"ωB97M-V": 52.0, "PBE0-D3(BJ)": 60.7, "r²SCAN-D4": 49.9, "LC-ωPBE-D3(BJ)": 61.5, "ωB97M-V in C-PCM": 53.5}, "range_over_the_methods_kJ_per_mol": 11.6, "that_range_as_percent_of_ωB97M-V's_barrier": 22, "by_ωB97M-V_it_runs": "from the separate reactants to saddle 1", "its_parts_by_ωB97M-V_kJ_per_mol": {"energy_in_a_vacuum": -58.1, "the_continuum": 32.0, "zero_point_energy": 13.0, "thermal_enthalpy": -4.5, "minus_T_times_entropy": 69.4}, "the_same_rise_by_the_structures'_B3LYP-D4_kJ_per_mol": 61.1}, "rates": [{"celsius": 25, "barrier_by_ωB97M-V_kJ_per_mol": 52.0, "log10_of_the_rate_per_second_with_1_mol_per_L_of_etchant": {"ωB97M-V": 3.7, "PBE0-D3(BJ)": 2.2, "r²SCAN-D4": 4.1, "LC-ωPBE-D3(BJ)": 2.0, "ωB97M-V in C-PCM": 3.4}, "log10_of_the_dilute_rate_constant_from_the_separate_reactants_by_ωB97M-V_L_per_mol_s": 3.7}, {"celsius": 80, "barrier_by_ωB97M-V_kJ_per_mol": 64.2, "log10_of_the_rate_per_second_with_1_mol_per_L_of_etchant": {"ωB97M-V": 3.4, "PBE0-D3(BJ)": 2.1, "r²SCAN-D4": 3.7, "LC-ωPBE-D3(BJ)": 2.0, "ωB97M-V in C-PCM": 3.1}}], "another_path": {"mechanism": "associative: the centre takes a new group, and the bond breaks afterwards", "points": ["the reactants' complex", "saddle 1", "intermediate 1", {"point": "saddle 3", "what": "Between the two ends of its descents, Si2–F13 forms, H27 moves from F13 to O16 and H29 moves from O16 to O15.", "unstable_mode_per_cm": "124i", "that_mode_mostly_changes": ["Si2–F13", "O16–H27"], "free_energy_at_25_C_kJ_per_mol": {"ωB97M-V": 42.6, "PBE0-D3(BJ)": 54.8, "r²SCAN-D4": 35.1, "LC-ωPBE-D3(BJ)": 53.8, "ωB97M-V in C-PCM": 44.7}, "energy_without_thermal_terms_by_ωB97M-V_kJ_per_mol": -43.0, "centre": "Si2", "centre's_charge": 1.92, "centre's_neighbours": [{"atoms": "Si2–O12", "group": "O(Si), which leaves", "length_ang": 1.745, "bond_order": 0.55, "charge": -1.0, "hydrogen_bonds_accepted": 1}, {"atoms": "Si2–F1", "group": "F", "length_ang": 1.684, "bond_order": 0.53, "charge": -0.63, "hydrogen_bonds_accepted": 0, "angle_from_the_leaving_atom": 88}, {"atoms": "Si2–O3", "group": "O(Si)", "length_ang": 1.727, "bond_order": 0.57, "charge": -1.02, "hydrogen_bonds_accepted": 0, "angle_from_the_leaving_atom": 90}, {"atoms": "Si2–O9", "group": "O(Si)", "length_ang": 1.698, "bond_order": 0.6, "charge": -1.02, "hydrogen_bonds_accepted": 0, "angle_from_the_leaving_atom": 99}, {"atoms": "Si2–F13", "group": "FH", "length_ang": 2.224, "bond_order": 0.2, "charge": -0.53, "hydrogen_bonds_accepted": 0, "angle_from_the_leaving_atom": 84}, {"atoms": "Si2–F14", "group": "F", "length_ang": 1.684, "bond_order": 0.53, "charge": -0.63, "hydrogen_bonds_accepted": 0, "angle_from_the_leaving_atom": 165}], "other_changing_bonds": [{"atoms": "F13–H27", "length_ang": 1.079, "bond_order": 0.47}, {"atoms": "O16–H27", "length_ang": 1.285, "bond_order": 0.35}]}, {"point": "intermediate 2", "what": "an adduct", "molecules": "Si₅H₇O₆F₃²⁻ + H₃O⁺ + 2 H₂O", "free_energy_at_25_C_kJ_per_mol": {"ωB97M-V": 21.3, "PBE0-D3(BJ)": 34.0, "r²SCAN-D4": 11.1, "LC-ωPBE-D3(BJ)": 33.3, "ωB97M-V in C-PCM": 28.8}, "energy_without_thermal_terms_by_ωB97M-V_kJ_per_mol": -75.8, "centre": "Si2", "centre's_charge": 1.9, "centre's_neighbours": [{"atoms": "Si2–O12", "group": "O(Si), which leaves", "length_ang": 1.829, "bond_order": 0.46, "charge": -0.97, "hydrogen_bonds_accepted": 1}, {"atoms": "Si2–F1", "group": "F", "length_ang": 1.734, "bond_order": 0.47, "charge": -0.62, "hydrogen_bonds_accepted": 1, "angle_from_the_leaving_atom": 88}, {"atoms": "Si2–O3", "group": "O(Si)", "length_ang": 1.748, "bond_order": 0.54, "charge": -1.02, "hydrogen_bonds_accepted": 0, "angle_from_the_leaving_atom": 90}, {"atoms": "Si2–O9", "group": "O(Si)", "length_ang": 1.748, "bond_order": 0.55, "charge": -1.02, "hydrogen_bonds_accepted": 0, "angle_from_the_leaving_atom": 92}, {"atoms": "Si2–F13", "group": "F", "length_ang": 1.745, "bond_order": 0.47, "charge": -0.61, "hydrogen_bonds_accepted": 1, "angle_from_the_leaving_atom": 88}, {"atoms": "Si2–F14", "group": "F", "length_ang": 1.703, "bond_order": 0.51, "charge": -0.65, "hydrogen_bonds_accepted": 0, "angle_from_the_leaving_atom": 176}]}, {"point": "saddle 4", "what": "Between the two ends of its descents, H31 moves from O17 to O12.", "unstable_mode_per_cm": "572i", "that_mode_mostly_changes": ["O12–H31", "O17–H31"], "free_energy_at_25_C_kJ_per_mol": {"ωB97M-V": 14.1, "PBE0-D3(BJ)": 26.2, "r²SCAN-D4": 3.8, "LC-ωPBE-D3(BJ)": 25.3, "ωB97M-V in C-PCM": 18.6}, "energy_without_thermal_terms_by_ωB97M-V_kJ_per_mol": -74.4, "note": "By ωB97M-V, with the thermal terms, it lies under a neighbouring minimum, and so is no barrier from that side.", "centre": "Si2", "centre's_charge": 1.91, "centre's_neighbours": [{"atoms": "Si2–O12", "group": "OH(Si), which leaves", "length_ang": 1.889, "bond_order": 0.41, "charge": -0.91, "hydrogen_bonds_accepted": 0}, {"atoms": "Si2–F1", "group": "F", "length_ang": 1.723, "bond_order": 0.48, "charge": -0.61, "hydrogen_bonds_accepted": 1, "angle_from_the_leaving_atom": 87}, {"atoms": "Si2–O3", "group": "O(Si)", "length_ang": 1.739, "bond_order": 0.55, "charge": -1.02, "hydrogen_bonds_accepted": 0, "angle_from_the_leaving_atom": 88}, {"atoms": "Si2–O9", "group": "O(Si)", "length_ang": 1.739, "bond_order": 0.56, "charge": -1.02, "hydrogen_bonds_accepted": 0, "angle_from_the_leaving_atom": 91}, {"atoms": "Si2–F13", "group": "F", "length_ang": 1.734, "bond_order": 0.47, "charge": -0.61, "hydrogen_bonds_accepted": 1, "angle_from_the_leaving_atom": 87}, {"atoms": "Si2–F14", "group": "F", "length_ang": 1.692, "bond_order": 0.52, "charge": -0.64, "hydrogen_bonds_accepted": 0, "angle_from_the_leaving_atom": 176}], "other_changing_bonds": [{"atoms": "O12–H31", "length_ang": 1.207, "bond_order": 0.41}, {"atoms": "O17–H31", "length_ang": 1.213, "bond_order": 0.42}]}, {"point": "intermediate 3", "what": "an adduct", "molecules": "Si₅H₈O₆F₃⁻ + 3 H₂O", "free_energy_at_25_C_kJ_per_mol": {"ωB97M-V": 11.1, "PBE0-D3(BJ)": 26.8, "r²SCAN-D4": 7.1, "LC-ωPBE-D3(BJ)": 24.8, "ωB97M-V in C-PCM": 13.8}, "energy_without_thermal_terms_by_ωB97M-V_kJ_per_mol": -81.2, "centre": "Si2", "centre's_charge": 1.92, "centre's_neighbours": [{"atoms": "Si2–O12", "group": "OH(Si), which leaves", "length_ang": 1.978, "bond_order": 0.34, "charge": -0.84, "hydrogen_bonds_accepted": 0}, {"atoms": "Si2–F1", "group": "F", "length_ang": 1.713, "bond_order": 0.49, "charge": -0.61, "hydrogen_bonds_accepted": 1, "angle_from_the_leaving_atom": 86}, {"atoms": "Si2–O3", "group": "O(Si)", "length_ang": 1.728, "bond_order": 0.56, "charge": -1.02, "hydrogen_bonds_accepted": 0, "angle_from_the_leaving_atom": 86}, {"atoms": "Si2–O9", "group": "O(Si)", "length_ang": 1.729, "bond_order": 0.57, "charge": -1.02, "hydrogen_bonds_accepted": 0, "angle_from_the_leaving_atom": 90}, {"atoms": "Si2–F13", "group": "F", "length_ang": 1.721, "bond_order": 0.49, "charge": -0.61, "hydrogen_bonds_accepted": 1, "angle_from_the_leaving_atom": 85}, {"atoms": "Si2–F14", "group": "F", "length_ang": 1.678, "bond_order": 0.53, "charge": -0.64, "hydrogen_bonds_accepted": 0, "angle_from_the_leaving_atom": 176}]}, {"point": "saddle 5", "what": "Between the two ends of its descents, Si2–O12 breaks.", "unstable_mode_per_cm": "69i", "that_mode_mostly_changes": ["Si2–O12"], "free_energy_at_25_C_kJ_per_mol": {"ωB97M-V": 20.4, "PBE0-D3(BJ)": 35.6, "r²SCAN-D4": 16.4, "LC-ωPBE-D3(BJ)": 36.5, "ωB97M-V in C-PCM": 19.9}, "energy_without_thermal_terms_by_ωB97M-V_kJ_per_mol": -65.7, "centre": "Si2", "centre's_charge": 1.97, "centre's_neighbours": [{"atoms": "Si2–O12", "group": "OH(Si), which leaves", "length_ang": 2.591, "bond_order": 0.11, "charge": -0.89, "hydrogen_bonds_accepted": 0}, {"atoms": "Si2–F1", "group": "F", "length_ang": 1.645, "bond_order": 0.57, "charge": -0.62, "hydrogen_bonds_accepted": 0, "angle_from_the_leaving_atom": 174}, {"atoms": "Si2–O3", "group": "O(Si)", "length_ang": 1.725, "bond_order": 0.58, "charge": -1.0, "hydrogen_bonds_accepted": 1, "angle_from_the_leaving_atom": 82}, {"atoms": "Si2–O9", "group": "O(Si)", "length_ang": 1.7, "bond_order": 0.6, "charge": -1.02, "hydrogen_bonds_accepted": 0, "angle_from_the_leaving_atom": 86}, {"atoms": "Si2–F13", "group": "F", "length_ang": 1.677, "bond_order": 0.54, "charge": -0.62, "hydrogen_bonds_accepted": 0, "angle_from_the_leaving_atom": 79}, {"atoms": "Si2–F14", "group": "F", "length_ang": 1.678, "bond_order": 0.55, "charge": -0.62, "hydrogen_bonds_accepted": 0, "angle_from_the_leaving_atom": 78}]}, "the products' complex"], "barrier_at_25_C_kJ_per_mol": {"ωB97M-V": 52.0, "PBE0-D3(BJ)": 60.7, "r²SCAN-D4": 49.9, "LC-ωPBE-D3(BJ)": 61.5, "ωB97M-V in C-PCM": 53.5}}, "other_minima": [{"point": "intermediate 4", "what": "an adduct", "molecules": "Si₅H₉O₇F₂⁻ + HF + 2 H₂O", "free_energy_at_25_C_kJ_per_mol": {"ωB97M-V": 30.6, "PBE0-D3(BJ)": 41.5, "r²SCAN-D4": 24.1, "LC-ωPBE-D3(BJ)": 38.8, "ωB97M-V in C-PCM": 31.8}, "energy_without_thermal_terms_by_ωB97M-V_kJ_per_mol": -58.1, "centre": "Si2", "centre's_charge": 1.89, "centre's_neighbours": [{"atoms": "Si2–O12", "group": "O(Si), which leaves", "length_ang": 1.771, "bond_order": 0.52, "charge": -1.0, "hydrogen_bonds_accepted": 1}, {"atoms": "Si2–F1", "group": "F", "length_ang": 1.693, "bond_order": 0.51, "charge": -0.64, "hydrogen_bonds_accepted": 0, "angle_from_the_leaving_atom": 88}, {"atoms": "Si2–O3", "group": "O(Si)", "length_ang": 1.743, "bond_order": 0.55, "charge": -1.03, "hydrogen_bonds_accepted": 0, "angle_from_the_leaving_atom": 91}, {"atoms": "Si2–O9", "group": "O(Si)", "length_ang": 1.721, "bond_order": 0.58, "charge": -1.02, "hydrogen_bonds_accepted": 0, "angle_from_the_leaving_atom": 95}, {"atoms": "Si2–F13", "group": "F", "length_ang": 1.699, "bond_order": 0.51, "charge": -0.65, "hydrogen_bonds_accepted": 0, "angle_from_the_leaving_atom": 172}, {"atoms": "Si2–O17", "group": "OH₂", "length_ang": 2.008, "bond_order": 0.33, "charge": -0.69, "hydrogen_bonds_accepted": 0, "angle_from_the_leaving_atom": 88}], "imaginary_modes_counted_as_real_per_cm": ["10i"]}], "net_reaction": {"about": "That bond's reaction with the neutral reagent, between separate molecules in the continuum with no explicit water, each at 1 mol/L but for water, which is pure. Against eight measured equilibria, ωB97M-V's net reactions are 28 kJ/mol (109%) too favourable for the four in which HF replaces a borate's OH, and 6 (47%) off on average for the rest. Against the NBS tables (Wagman et al., J. Phys. Chem. Ref. Data 11, Suppl. 2, 1982), ωB97M-V in SMD hydrates a lone HF 14 kJ/mol (43%) too weakly, and a water 4 kJ/mol (16%) too strongly, which by itself makes the side with HF too high.", "smiles": "F + F[Si]12O[SiH2]O[SiH](O[SiH2]O1)O[SiH2]O2 >> O[SiH2]O[SiH]1O[SiH2]O[Si](F)(F)O[SiH2]O1", "free_energy_at_25_C_kJ_per_mol": {"ωB97M-V": -11.8, "PBE0-D3(BJ)": -8.2, "r²SCAN-D4": -17.0, "LC-ωPBE-D3(BJ)": -6.3, "CCSD(T)": -9.9, "ωB97M-V in C-PCM": -9.5}, "energy_without_thermal_terms_by_ωB97M-V_kJ_per_mol": -49.1}, "other_saddles_or_held_points": {"about": "These are the structures' own B3LYP-D4 energies, with no thermal terms, above the reactants' complex. None is on the paths above.", "list": [{"between": ["intermediate 4", "intermediate 1"], "is_a_saddle": true, "energy_kJ_per_mol": 7.1, "changing_bonds_ang": ["Si–O 2.86"]}, {"between": ["intermediate 3", "intermediate 1"], "is_a_saddle": true, "energy_kJ_per_mol": 16.1, "changing_bonds_ang": ["Si–F 2.30", "F–H 1.14", "O–H 1.21"]}, {"between": ["the reactants' complex", "an adduct"], "is_a_saddle": true, "energy_kJ_per_mol": 16.2, "changing_bonds_ang": ["Si–O 2.37"]}, {"between": ["intermediate 4", "an adduct"], "is_a_saddle": true, "energy_kJ_per_mol": 31.9, "changing_bonds_ang": ["Si–F 3.11", "F–H 1.26", "F–H 1.05"]}]}, "starts_in_the_search": 8981, "series": ["SiF with three bridges to a siloxane cage, in which what changes is the cage", "SiF–O at a bridgehead of the cage Si(OSiH₂O)₃SiH with each etchant"], "structures_ang": {"the separate cluster": ["F 0.180 -1.635 -3.010", "Si 0.095 -0.876 -1.614", "O -0.776 -1.783 -0.601", "Si -1.382 -1.867 0.934", "O -0.910 -0.519 1.744", "Si -0.111 0.903 1.669", "O -0.776 1.813 0.486", "Si -1.095 1.950 -1.119", "O -0.617 0.552 -1.860", "O 1.448 0.605 1.283", "Si 2.484 -0.072 0.204", "O 1.596 -0.675 -1.053", "H -2.853 -1.900 0.855", "H -0.818 -3.055 1.596", "H -0.193 1.598 2.949", "H -0.314 3.067 -1.678", "H -2.546 2.111 -1.314", "H 3.388 0.967 -0.318", "H 3.201 -1.185 0.848"], "the reactants' complex": ["F 1.101 0.219 2.616", "Si 0.968 0.751 1.121", "O 0.798 -0.511 0.136", "Si 0.699 -0.964 -1.452", "O 0.988 0.401 -2.346", "Si 0.778 2.017 -2.371", "O -0.583 2.381 -1.539", "Si -1.243 2.569 -0.046", "O -0.317 1.727 1.034", "O 2.049 2.715 -1.612", "Si 3.071 2.519 -0.340", "O 2.320 1.569 0.782", "F 0.082 -3.486 -0.119", "F -2.153 -3.604 -0.581", "O -3.126 -1.183 0.027", "O 0.145 -2.808 2.462", "O -2.032 -1.012 2.603", "H 1.765 -1.921 -1.774", "H -0.663 -1.413 -1.764", "H 0.679 2.510 -3.741", "H -2.602 2.003 -0.057", "H -1.219 3.991 0.338", "H 3.343 3.838 0.254", "H 4.297 1.830 -0.782", "H -1.050 -3.553 -0.362", "H 0.186 -3.044 1.504", "H -2.757 -0.556 -0.612", "H 0.933 -2.267 2.619", "H -2.784 -2.065 -0.256", "H -1.269 -1.630 2.564", "H -2.405 -1.025 1.694"], "saddle 1": ["F -1.168 -2.689 -0.062", "Si -0.280 -1.429 0.375", "O -1.040 0.007 0.469", "Si -1.073 1.314 1.460", "O 0.469 1.725 1.859", "Si 1.949 1.098 2.152", "O 2.639 0.685 0.727", "Si 2.597 -0.519 -0.397", "O 1.278 -1.445 -0.099", "O 1.784 -0.240 3.072", "Si 1.057 -1.722 3.133", "O -0.110 -1.804 1.994", "F -0.587 -1.018 -1.767", "F 0.506 -2.469 -3.301", "O -3.247 -0.427 -2.148", "O -0.107 1.624 -2.033", "O -2.750 2.369 -2.118", "H -1.812 0.984 2.696", "H -1.686 2.437 0.734", "H 2.780 2.087 2.834", "H 3.786 -1.376 -0.242", "H 2.526 0.094 -1.734", "H 2.096 -2.745 2.893", "H 0.431 -1.878 4.458", "H 0.051 -1.864 -2.653", "H -3.189 0.552 -2.128", "H -2.319 -0.710 -2.011", "H -0.234 0.650 -1.964", "H 0.381 1.758 -2.859", "H -2.953 2.761 -1.255", "H -1.778 2.189 -2.088"], "intermediate 1": ["F -0.189 -2.105 -1.186", "Si -0.249 -1.178 0.167", "O -0.883 0.359 0.178", "Si -0.325 1.876 0.423", "O 0.557 1.935 1.817", "Si 1.565 1.097 2.787", "O 0.715 -0.059 3.577", "Si 0.059 -1.532 3.222", "O 0.244 -1.809 1.625", "O 2.720 0.381 1.879", "Si 2.805 -0.565 0.522", "O 1.365 -0.591 -0.230", "F -1.847 -1.804 0.395", "F -2.096 2.874 -2.526", "O -3.302 -0.989 -1.774", "O 1.093 0.187 -2.860", "O -1.593 0.605 -3.199", "H 0.533 2.332 -0.687", "H -1.489 2.761 0.610", "H 2.178 1.997 3.761", "H -1.367 -1.492 3.607", "H 0.795 -2.576 3.960", "H 3.245 -1.911 0.945", "H 3.793 0.049 -0.390", "H -1.877 1.918 -2.793", "H -2.871 -1.349 -0.970", "H -3.581 -1.768 -2.278", "H 1.504 1.059 -2.960", "H 1.276 -0.071 -1.926", "H -0.638 0.397 -3.031", "H -2.139 -0.028 -2.667"], "saddle 2": ["F 0.269 -2.695 1.245", "Si 0.103 -2.190 -0.267", "O 1.426 -2.162 -1.209", "Si 1.935 -2.138 -2.773", "O 1.677 -0.615 -3.341", "Si 1.229 0.823 -2.697", "O -0.356 0.760 -2.314", "Si -1.437 0.352 -1.145", "O -1.103 -1.164 -0.605", "O 2.092 1.086 -1.337", "Si 2.389 0.441 0.151", "O 1.066 -0.406 0.647", "F -0.589 -3.571 -0.817", "F -0.079 0.305 2.648", "O -3.349 2.200 2.189", "O -2.575 -0.505 2.441", "O -0.581 2.868 2.272", "H 3.378 -2.432 -2.778", "H 1.156 -3.086 -3.590", "H 1.469 1.886 -3.669", "H -2.776 0.313 -1.757", "H -1.353 1.322 -0.044", "H 2.624 1.550 1.096", "H 3.561 -0.449 0.038", "H 0.568 -0.097 1.529", "H -3.204 1.232 2.275", "H -2.434 2.557 2.196", "H -2.832 -0.902 3.286", "H -1.622 -0.253 2.553", "H -0.348 1.914 2.414", "H -0.305 3.053 1.362"], "the products' complex": ["F -3.839 -0.684 -0.033", "Si -2.262 -0.303 -0.257", "O -1.166 -1.465 -0.748", "Si -0.514 -1.812 -2.220", "O 0.252 -0.503 -2.843", "Si 0.947 0.955 -2.660", "O -0.099 2.014 -2.004", "Si -1.210 2.492 -0.897", "O -1.707 1.235 0.022", "O 2.254 0.818 -1.693", "Si 2.805 1.026 -0.155", "O 1.751 0.428 0.944", "F -2.640 0.073 -1.888", "F -1.986 -0.714 1.374", "O 0.928 -2.070 1.077", "O 0.480 -1.732 3.787", "O -0.215 0.801 2.899", "H -1.540 -2.254 -3.182", "H 0.487 -2.871 -1.985", "H 1.369 1.441 -3.975", "H -0.568 3.463 0.012", "H -2.340 3.107 -1.622", "H 2.930 2.469 0.136", "H 4.111 0.336 -0.093", "H 0.708 -2.088 2.039", "H 0.075 -1.959 0.611", "H -0.302 -2.150 4.177", "H 0.522 0.862 2.254", "H 0.210 -0.796 3.612", "H -0.944 0.432 2.363", "H 1.505 -0.548 0.950"], "saddle 3": ["F -0.569 1.075 -1.980", "Si 0.484 1.176 -0.670", "O 1.184 1.520 0.871", "Si 2.673 1.585 1.493", "O 3.220 0.045 1.784", "Si 2.626 -1.451 1.494", "O 2.762 -1.796 -0.097", "Si 2.352 -1.140 -1.559", "O 1.800 0.370 -1.380", "O 1.053 -1.510 1.930", "Si -0.398 -0.833 1.508", "O -0.340 -0.206 0.006", "F -1.221 2.318 0.185", "F 0.908 2.716 -1.204", "O -4.032 -0.284 -1.350", "O -3.194 1.121 0.699", "O -1.769 -1.687 -1.800", "H 2.627 2.287 2.794", "H 3.650 2.234 0.589", "H 3.384 -2.434 2.267", "H 1.346 -2.033 -2.175", "H 3.580 -1.098 -2.381", "H -1.384 -1.935 1.482", "H -0.759 0.153 2.544", "H -3.900 1.736 0.957", "H -3.240 -0.843 -1.577", "H -2.124 1.769 0.407", "H -4.191 0.265 -2.133", "H -3.538 0.609 -0.102", "H -1.199 -1.155 -1.189", "H -1.793 -2.575 -1.413"], "intermediate 2": ["F -0.803 1.048 -1.719", "Si 0.045 1.314 -0.230", "O 0.800 1.583 1.324", "Si 2.321 1.755 1.828", "O 3.047 0.270 2.016", "Si 2.566 -1.266 1.732", "O 2.648 -1.595 0.134", "Si 2.064 -0.871 -1.244", "O 1.481 0.590 -0.915", "O 1.025 -1.448 2.244", "Si -0.497 -0.937 1.859", "O -0.573 -0.307 0.352", "F -1.431 2.019 0.378", "F 0.512 2.850 -0.798", "O -1.523 -0.943 -3.323", "O -3.755 0.995 -0.498", "O -2.524 -1.218 -0.946", "H 2.317 2.393 3.165", "H 3.170 2.537 0.901", "H 3.434 -2.192 2.460", "H 1.059 -1.793 -1.825", "H 3.215 -0.744 -2.167", "H -1.355 -2.144 1.849", "H -0.958 -0.010 2.911", "H -1.069 -0.165 -2.928", "H -0.819 -1.593 -3.479", "H -4.391 0.977 0.233", "H -3.151 -0.417 -0.825", "H -2.948 1.440 -0.140", "H -2.241 -1.236 -1.922", "H -1.668 -0.895 -0.427"], "saddle 4": ["F -0.826 1.071 -1.721", "Si 0.041 1.345 -0.258", "O 0.789 1.544 1.299", "Si 2.305 1.737 1.823", "O 3.034 0.256 2.015", "Si 2.554 -1.276 1.710", "O 2.642 -1.587 0.111", "Si 2.044 -0.877 -1.268", "O 1.444 0.578 -0.941", "O 1.005 -1.453 2.206", "Si -0.517 -0.929 1.880", "O -0.625 -0.317 0.344", "F -1.419 2.041 0.370", "F 0.531 2.867 -0.811", "O -1.465 -0.949 -3.365", "O -3.784 1.011 -0.469", "O -2.473 -1.257 -0.901", "H 2.277 2.374 3.159", "H 3.150 2.527 0.900", "H 3.408 -2.215 2.437", "H 1.041 -1.809 -1.834", "H 3.187 -0.740 -2.199", "H -1.401 -2.113 1.892", "H -0.938 0.036 2.909", "H -1.055 -0.166 -2.938", "H -0.731 -1.566 -3.514", "H -4.405 1.013 0.275", "H -3.121 -0.499 -0.810", "H -2.969 1.448 -0.130", "H -2.208 -1.287 -1.862", "H -1.514 -0.808 -0.310"], "intermediate 3": ["F -0.822 1.076 -1.715", "Si 0.067 1.397 -0.286", "O 0.800 1.543 1.271", "Si 2.308 1.733 1.823", "O 3.024 0.248 2.025", "Si 2.541 -1.280 1.713", "O 2.612 -1.579 0.113", "Si 2.040 -0.868 -1.275", "O 1.441 0.591 -0.959", "O 0.992 -1.454 2.220", "Si -0.531 -0.938 1.920", "O -0.627 -0.339 0.358", "F -1.387 2.054 0.357", "F 0.554 2.903 -0.840", "O -1.434 -0.920 -3.438", "O -3.797 1.023 -0.434", "O -2.550 -1.364 -0.935", "H 2.257 2.370 3.158", "H 3.167 2.520 0.910", "H 3.394 -2.228 2.429", "H 1.036 -1.792 -1.852", "H 3.195 -0.734 -2.190", "H -1.430 -2.108 1.939", "H -0.936 0.068 2.912", "H -1.062 -0.163 -2.938", "H -0.685 -1.523 -3.565", "H -4.394 1.045 0.329", "H -3.157 -0.591 -0.826", "H -2.963 1.438 -0.120", "H -2.280 -1.353 -1.882", "H -1.374 -0.775 -0.224"], "saddle 5": ["F 1.453 2.407 -1.947", "Si 0.770 1.028 -1.368", "O 0.555 1.436 0.294", "Si 1.629 1.522 1.522", "O 1.999 0.042 2.149", "Si 2.122 -1.552 1.833", "O 3.059 -1.808 0.519", "Si 3.028 -1.195 -1.022", "O 2.198 0.187 -0.985", "O 0.627 -2.145 1.541", "Si -0.804 -1.717 0.861", "O -0.477 -1.123 -0.638", "F -0.824 1.486 -1.612", "F 0.655 0.173 -2.807", "O -3.876 0.369 -0.106", "O -2.051 2.091 0.999", "O -2.621 -0.827 -2.196", "H 0.976 2.278 2.611", "H 2.886 2.179 1.110", "H 2.705 -2.244 2.981", "H 2.417 -2.208 -1.909", "H 4.431 -0.939 -1.408", "H -1.643 -2.930 0.757", "H -1.448 -0.706 1.723", "H -3.229 1.002 0.299", "H -4.657 0.902 -0.315", "H -2.027 1.979 1.961", "H -2.310 -0.110 -2.770", "H -1.144 1.850 0.695", "H -3.152 -0.365 -1.496", "H -1.249 -1.063 -1.274"], "intermediate 4": ["F 2.246 -0.485 0.216", "Si 0.806 -0.307 1.089", "O -0.710 -0.499 1.927", "Si -1.560 0.344 3.008", "O -2.362 1.587 2.254", "Si -2.390 2.170 0.726", "O -1.014 2.996 0.427", "Si 0.623 2.768 0.563", "O 0.960 1.390 1.330", "O -2.522 0.929 -0.329", "Si -1.601 -0.330 -0.882", "O -0.041 -0.165 -0.460", "F 1.660 -0.661 2.514", "F 0.890 -3.379 -1.518", "O 1.564 0.354 -2.587", "O 2.105 -2.148 -3.152", "O 0.694 -2.302 0.882", "H -0.720 0.947 4.068", "H -2.588 -0.534 3.609", "H -3.536 3.065 0.569", "H 1.179 2.815 -0.807", "H 1.148 3.897 1.362", "H -1.670 -0.286 -2.360", "H -2.202 -1.585 -0.384", "H 3.060 -2.278 -3.040", "H 1.442 -2.836 -2.235", "H 0.981 0.775 -3.237", "H 1.004 0.221 -1.778", "H 1.933 -1.167 -2.987", "H 0.760 -2.662 -0.039", "H -0.142 -2.632 1.251"]}, "run_times": ["search by a learned potential (OrbMol-v2) plus a model of solvation (31 atoms): 805 s on 32 vCPUs (Intel Xeon).", "convergence of saddles, with the descents to their ends, by B3LYP-D4 in C-PCM water, in PySCF, 9 runs (31 atoms): 508 to 1,366 s each on 16 vCPUs (AMD EPYC, Intel Xeon).", "relaxation of the lowest candidates by B3LYP-D4 in C-PCM water, in PySCF, 6 runs (31 atoms): 703 to 1,062 s each on 16 vCPUs (AMD EPYC, Intel Xeon).", "vibrations by B3LYP-D4 in C-PCM water, in PySCF, 11 runs (31 atoms): 959 to 1,883 s each on 32 vCPUs (AMD EPYC, Intel Xeon).", "def2-TZVPD single points in PySCF, in four functionals in SMD water, and in ωB97M-V also in C-PCM and a vacuum, 15 runs (31 atoms): 876 to 1,618 s each on 8 vCPUs (AMD EPYC, Intel Xeon).", "search by a learned potential (OrbMol-v2) plus a model of solvation, 3 runs (12 to 21 atoms): 26 to 333 s each on 16 vCPUs (AMD EPYC).", "relaxation of the lowest candidates by B3LYP-D4 in C-PCM water, in PySCF, 2 runs (19 to 21 atoms): 70 to 513 s each on 8 vCPUs (AMD EPYC).", "vibrations by B3LYP-D4 in C-PCM water, in PySCF, 2 runs (19 to 21 atoms): 524 to 912 s each on 16 vCPUs (AMD EPYC, Intel Xeon).", "relaxation of the lowest candidates by B3LYP-D4 in C-PCM water, in PySCF, 2 runs (2 to 12 atoms): 12 to 105 s each on 4 vCPUs (AMD EPYC).", "vibrations by B3LYP-D4 in C-PCM water, in PySCF, 2 runs (2 to 12 atoms): 7 to 189 s each on 4 vCPUs (AMD EPYC).", "search by a learned potential (OrbMol-v2) plus a model of solvation (2 atoms): 11 s on 4 vCPUs (AMD EPYC).", "def2-TZVPD single points in PySCF, in four functionals in SMD water, and in ωB97M-V also in C-PCM and a vacuum, 4 runs (2 to 21 atoms): 11 to 846 s each on 4 vCPUs (AMD EPYC, Intel Xeon)."]}